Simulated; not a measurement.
{"formula": "LaCr2C2", "space_group": "Fddd", "property": "plasma frequency and Fermi velocity", "method": {"name": "r²SCAN", "program": "The DFT code and BoltzTraP2 26.3.1", "known_error": "In our tests on 28 metals, its plasma frequencies missed the measured ones by 13% in the median and were mostly too high, most of all in the magnets Fe and FeSn, at 1.7 and 2.6 times the measured."}, "notes": ["BoltzTraP2 interpolated the bands from 1718 irreducible k-points. The sums over the Fermi surface are at 300 K, without spin–orbit coupling. The plasma frequency is Drude's, unscreened. All electrons are taken to have one mean free path λ, which isn't calculated. Correlations that make electrons heavier are left out.", "These are the figures of the magnetic order that is given, and can change much with that order.", "The remaining notes are on the crystal's structure and ground state.", "r²SCAN puts the magnetic metals Cr, Fe and Co too low in energy beside many of their compounds, so one that has been made can seem unstable, most of all where that element is among its competing phases.", "r²SCAN can give a metal moments that are too large, or that the real one lacks, and can choose the wrong order."], "values": {"plasma_frequency_eV": 2.02, "rms_fermi_velocity_1e5_m_per_s": 2.25, "resistivity_times_mean_free_path_1e-16_ohm_m2": 28.9, "lowest_plasma_frequency_eV": 1.77, "highest_plasma_frequency_eV": 2.34, "resistivity_times_mean_free_path_along_best_axis_1e-16_ohm_m2": 20.3, "resistivity_times_mean_free_path_along_worst_axis_1e-16_ohm_m2": 41.6}, "structure": {"origin_choice": 2, "cell": {"a": 6.459, "b": 8.906, "c": 9.234}, "sites": [["La", "8a", 0.125, 0.125, 0.125], ["Cr", "16g", 0.125, 0.125, 0.4913], ["C", "16f", 0.125, 0.4335, 0.125]], "relaxed_in": "r²SCAN", "starting_structure": "a calculated one from the Alexandria database"}, "ground_state": {"method": "r²SCAN", "program": "dft", "energy_above_hull_meV_per_atom": 94, "magnetic_order": "antiferromagnetic"}, "notes_on_the_results": {"notes": ["The plasma frequency is 2.34 eV along a, 1.89 along b and 1.77 along c, with a root mean square of 2.02. On their own k-mesh, these sums have 0.41 states per eV and atom at the Fermi level.", "The resistivity times λ is 20.3 × 10⁻¹⁶ Ω m² along a, 32.8 along b and 41.6 along c, with a harmonic mean of 28.9."]}, "run_times": {"this_property": ["r²SCAN single point with band energies, 8 runs (10 atoms, 9×9×9 k-mesh, spin-polarised): from 49 s (bands at 106 k-points) to 2.0 min (bands at 320 k-points) on 16 vCPUs (Intel Xeon), summing to 11 min.", "BoltzTraP2, band interpolation and Boltzmann transport, 4 runs (10 atoms, 10 bands): from 3 s (106 irreducible k-points) to 14 s (1,718 irreducible k-points) on 4 vCPUs (AMD EPYC), summing to 26 s.", "Together these used 3.0 vCPU-hours."]}}